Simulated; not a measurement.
{"formula": "Li3Sc(BO3)2", "space_group": "P2_1/c", "property": "Seebeck coefficient against doping and temperature", "of": {"carriers": "holes"}, "method": {"name": "Boltzmann equation at a constant relaxation time, on HSE06's bands with spin–orbit coupling, as our own script fitted them to its levels and r²SCAN's", "program": "The DFT code and BoltzTraP2 26.3.1", "known_error": "In our only tests with gaps over 1 eV in r²SCAN, on three oxides and TiCoSb, whose gaps reach 2.2 eV, it fell short of all 14 measured coefficients, typically by a third. Our checks add no k-points between the lines that a note describes, so a value can occasionally be off by several times what they show, above all where many bands cross near an edge, as in a supercell."}, "notes": ["Each mass is that of one parabolic band with as many holes and the same conductivity or Seebeck coefficient.", "The values without an axis are for grains of all orientations side by side. In so low a symmetry the axes are the conductivity's principal ones, which are found anew at each doping and temperature.", "While one sign of carrier conducts, the coefficient depends on how the relaxation time changes with energy, and not on its length. The second set of values has scattering in proportion to the density of states, which in doped crystals missed measurements by more, nearly always falling short, and sometimes had the wrong sign.", "Doping only moves the Fermi level in the static crystal's bands, which is crude at 10²¹ per cm³. Phonon drag and polarons are left out, and whether the crystal can be so doped or so heated isn't calculated.", "The remaining notes are on the crystal's structure and ground state.", "The gap in r²SCAN is typically 20 to 30% too narrow, by our tests."], "caution": "Some of these results are doubtful; see the notes after them.", "structure": {"cell": {"a": 4.764, "b": 5.928, "c": 9.383, "beta": 119.84}, "sites": [["Li", "2a", 0, 0, 0], ["Li", "4e", 0.3128, 0.2509, 0.2965], ["Sc", "2c", 0, 0, 0.5], ["B", "4e", 0.3908, 0.6931, 0.3757], ["O", "4e", 0.1224, 0.7357, 0.3898], ["O", "4e", 0.3072, 0.2477, 0.4966], ["O", "4e", 0.3709, 0.5832, 0.2412]], "relaxed_in": "r²SCAN", "starting_structure": "a measured one from the Crystallography Open Database"}, "values": {"net_doping_per_cm3": [1e+18, 1e+19, 1e+20, 1e+21], "seebeck_coefficient_microvolt_per_K": {"300 K": [707, 509, 315, 144], "600 K": [793, 595, 397, 203], "900 K": [830, 632, 434, 237]}, "seebeck_coefficient_with_scattering_by_density_of_states_microvolt_per_K": {"300 K": [625, 427, 235, 89], "600 K": [732, 534, 338, 154], "900 K": [784, 586, 388, 195]}, "seebeck_coefficient_by_axis_microvolt_per_K": {"best conducting": {"300 K": [700, 502, 308, 136], "600 K": [785, 586, 389, 195], "900 K": [821, 623, 424, 227]}, "second": {"300 K": [744, 546, 351, 166], "600 K": [815, 616, 418, 220], "900 K": [846, 648, 449, 251]}, "third": {"300 K": [685, 488, 295, 134], "600 K": [786, 588, 391, 201], "900 K": [834, 636, 438, 243]}}, "conductivity_over_relaxation_time_1e18_per_ohm_m_s": {"300 K": [0.0075, 0.075, 0.74, 6.8], "600 K": [0.006, 0.06, 0.59, 5.6], "900 K": [0.0047, 0.047, 0.46, 4.4]}, "conductivity_over_relaxation_time_by_axis_1e18_per_ohm_m_s": {"best conducting": {"300 K": [0.014, 0.14, 1.3, 12], "600 K": [0.01, 0.1, 1.0, 9.3], "900 K": [0.0077, 0.077, 0.76, 7.1]}, "second": {"300 K": [0.0047, 0.047, 0.48, 5.3], "600 K": [0.0048, 0.048, 0.48, 4.7], "900 K": [0.0041, 0.041, 0.4, 3.9]}, "third": {"300 K": [0.0042, 0.042, 0.4, 3.3], "600 K": [0.003, 0.03, 0.29, 2.7], "900 K": [0.0023, 0.023, 0.23, 2.1]}}, "fermi_level_below_the_valence_band_top_eV": {"300 K": [-0.14, -0.08, -0.02, 0.06], "600 K": [-0.35, -0.23, -0.11, 0.02], "900 K": [-0.59, -0.41, -0.23, -0.04]}, "conductivity_mass_in_electron_masses": {"300 K": [3.7, 3.8, 3.8, 4.1], "600 K": [4.7, 4.7, 4.8, 5.1], "900 K": [6.0, 6.0, 6.1, 6.4]}, "seebeck_mass_in_electron_masses": {"300 K": [5.2, 5.2, 5.3, 5.7], "600 K": [5.1, 5.1, 5.1, 4.9], "900 K": [4.5, 4.5, 4.5, 4.4]}, "highest_power_factor_over_relaxation_time_1e10_W_per_m_K2_s": {"300 K": 14, "600 K": 23, "900 K": 25}, "doping_at_that_power_factor_per_cm3": {"300 K": 1e+21, "600 K": 1e+21, "900 K": 1e+21}, "seebeck_coefficient_at_that_power_factor_microvolt_per_K": {"300 K": 144, "600 K": 203, "900 K": 237}, "gap_of_these_bands_eV": 6.7}, "ground_state": {"method": "r²SCAN", "program": "dft", "energy_above_hull_meV_per_atom": 0, "magnetic_order": "none"}, "notes_on_the_results": {"notes": ["The bands are r²SCAN's, corrected by a fit to HSE06's own levels at 38 k-points. Near the edges the fit misses a point that is left out of it by about 4 meV, on average.", "The bands have a gap of 6.70 eV, against a gap of 5.28 eV in r²SCAN with spin–orbit coupling.", "Within 0.3 eV of their top, the valence bands have maxima at the zone-boundary point k = (0.5, 0, 0) (one valley), at the zone-boundary point k = (0.5, 0.5, −0.5) (one valley, 0.07 eV lower), at the zone-boundary point k = (0.5, 0, 0) (one valley, 0.09 eV lower), at a point near k = (0.45, 0, −0.6) (2 valleys, 0.24 eV lower) and further off at other points. Here k is in the reciprocal axes of the conventional cell. Valleys with a barrier of under 15 meV between them count as one. Where two bands cross, the interpolation can make the crossing look like a valley.", "The sums count the calculated bands' states within 1.2 eV of the band edges, with BoltzTraP2's limit on the Fermi function's argument (fd._FD_XMAX) set to 60. For the second set, our script finds the mean squared velocity at each energy in bins of 0.005 meV, on up to eight randomly shifted k-meshes.", "BoltzTraP2 interpolated the bands from 562 k-points that symmetry leaves distinct, and misses further points near the edges by about 1 meV. The crystal's lattice planes lie up to 8.1 Å apart, so each k-point near a band edge was put on a line of 12 across the zone, at right angles to those planes. As a check, the sums were repeated with lines of half as many, and with a Fourier series that is smoother from one line to the next, each time with other random shifts. That changes the given tables of Seebeck coefficients and conductivities by 3% or less, with a coefficient's size taken as at least 86 μV/K and at most 500.", "The highest power factor is sought among the dopings of 10¹⁷ to 10²¹ per cm³ that give the coefficient the carriers' own sign, and leave the Fermi level within 0.5 eV of the gap. At 300, 600 and 900 K it is still rising at one of those limits."]}, "run_times": {"this_property": ["r²SCAN+SOC single point with band energies, 5 runs (24 atoms, 40 k-points): from 14 s (bands at 8 k-points) to 49 s (bands at 74 k-points) on 16 vCPUs (Intel Xeon), summing to 2.9 min.", "Gaussian-process model of a hybrid's correction to the bands, 3 runs: 2 s each on 4 vCPUs (AMD EPYC), summing to 6 s.", "HSE06+SOC single point with band energies, 2 runs (24 atoms, 18 k-points, light settings): 2.0 min (bands at 12 k-points) and 3.4 min (bands at 18 k-points) on 16 vCPUs (Intel Xeon).", "r²SCAN+SOC single point with band energies, 4 runs (24 atoms, 40 k-points): from 45 s to 3.5 min (both of those: bands at 96 k-points) on 16 vCPUs (Intel Xeon), summing to 7.0 min.", "BoltzTraP2, band interpolation and Boltzmann transport, 3 runs (24 atoms, 19 bands): from 30 s (286 irreducible k-points) to 40 s (562 irreducible k-points) on 4 vCPUs (AMD EPYC), summing to 1.7 min.", "BoltzTraP2, band interpolation and search for valleys (24 atoms, 19 bands, 183 irreducible k-points): 2 s on 4 vCPUs (AMD EPYC).", "Together these used 4.2 vCPU-hours."]}}